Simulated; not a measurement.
{"formula": "YAg7Ga5", "space_group": "Imm2", "property": "Bader charges", "method": {"name": "r²SCAN, with Bader's analysis of the density", "program": "our DFT code", "known_error": "In our tests on over 100 crystals, our DFT code's and VASP's mean charges of an element differed by 0.01 e in the median, and by about 0.3 e at most, in perchlorates, where our DFT code's match a calculation with all the electrons."}, "notes": ["Sites are numbered by element in the order of the structure's list, and are given only where an element's atoms differ by 0.05 e or more.", "A Bader charge is not an oxidation state: in a salt it's usually smaller, and in an alloy it also counts how the atoms share the space.", "Our own script averages the atoms' charges, and gives any maximum of the density on a bond between two like atoms of a non-metal or metalloid to those atoms.", "Electrons between the atoms, as in an electride, count as an atom's unless the density has a maximum there."], "structure": {"cell": {"a": 5.275, "b": 9.381, "c": 9.213}, "sites": [["Y", "2a", 0, 0, 0], ["Ag", "2a", 0, 0, 0.3394], ["Ag", "2a", 0, 0, 0.6464], ["Ag", "2b", 0, 0.5, 0.2805], ["Ag", "4d", 0, 0.289, 0.5016], ["Ag", "4d", 0, 0.349, 0.9949], ["Ga", "2b", 0, 0.5, 0.7126], ["Ga", "8e", 0.2492, 0.2542, 0.2501]], "relaxed_in": "r²SCAN", "starting_structure": "a calculated one from the Alexandria database"}, "values": {"mean_charges_e": {"Y": 1.71, "Ag": -0.28, "Ga": 0.05}, "charges_of_unlike_sites_e": {"Ag1": -0.25, "Ag2": -0.19, "Ag3": -0.35, "Ag4": -0.38, "Ag5": -0.21, "Ga1": -0.08, "Ga2": 0.09}, "mean_basin_volumes_Å3": {"Y": 16.8, "Ag": 18.9, "Ga": 15.7}}, "ground_state": {"method": "r²SCAN", "program": "our DFT code", "energy_above_hull_meV_per_atom": 66, "magnetic_order": "none"}, "run_times": {"this_property": ["Our DFT code, r²SCAN single point with Bader charges (13 atoms, 384 k-points): 28 s on 16 vCPUs (Intel Xeon)."]}}